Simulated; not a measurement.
{"reaction": "TiCp2(OiPr)2 → TiCp2(OH)(OiPr) + propene", "what": "Loss of an alkene from OiPr in bis(cyclopentadienyl)diisopropoxotitanium, in the gas", "ligands": {"Cp": "cyclopentadienyl", "OiPr": "isopropoxo", "OH": "hydroxo"}, "about": "Each species is calculated as one uncharged molecule in vacuum, in its lowest form found, whatever its form in a real solid, liquid or vapour. Molecules are chosen to fill series, and some have never been made.", "series": ["Loss of an alkene from OiPr in MCp2(OiPr)2, in the gas"], "method": {"program": "The DFT code, in Gaussian basis sets, with all electrons and scalar relativity (X2C).", "structures": "Shapes, conformers and spins were searched with the learned potential OrbMol-v2. The lowest few of each spin were then relaxed in PBE0-D3(BJ), which also gave the harmonic vibrations. That used x2c-TZVPPall on C and H, and the energies' basis on other atoms.", "energies": "Single points on those structures, each with a search for lower electronic states, in x2c-TZVPPall (quadruple zeta from K on) with added diffuse functions, and with no counterpoise correction. Open shells are unrestricted, and so is a singlet where that lowers it. Each species has the spin that is lowest in ωB97M-V, which is the main method. ωB97M(2) is a double hybrid.", "thermal_terms": "An ideal gas at 1 bar, of rigid rotors with PBE0-D3(BJ)'s unscaled harmonic vibrations. The entropy of modes under about 100 cm⁻¹ is damped by Grimme's formula. Only one conformer counts, so entropies and free energies of floppy molecules are rough. All the methods share these terms, and the spin–orbit shift.", "charges_and_bond_orders": "Intrinsic charges and spin populations come from the DFT code's own form of intrinsic atomic orbitals, and bond orders are Wiberg–Mayer indices in similar orbitals.", "spin_orbit_coupling": "Only degenerate radicals' first-order lowering is counted, from their PBE0 orbitals, or for a free atom from the DFT code's built-in PBE atom."}, "check_against_measurements": "This kind of step is unchecked, as the check had no such case. On 16 measured enthalpies of reductive elimination (of H2, CH4, SiH4 or a halogen, mostly from groups 13 and 14), ωB97M-V is off by a mean of 11 kJ/mol (3.7%), and passes the marks that were set beforehand.", "check_of_the_search": "Of 139 random reactions that were searched again, with 2.5 times the effort and other random starts, 0 of 263 species and 2 of 32 saddles came out over 4 kJ/mol lower. The largest fall in a barrier was 41 kJ/mol (13%). The reaction enthalpies moved by a mean of 0.1 kJ/mol (0.04%). That leaves out 1 whose repeat hadn't ended.", "products_less_reactants": {"enthalpy_at_298_K_kJ_per_mol": {"ωB97M-V": 67.2, "PBE0-D3(BJ)": 76.3, "r²SCAN-D4": 70.5, "ωB97M(2)": 70.9}, "agreement": "The 4 values agree on its sign. They span 9 kJ/mol, or 14% of ωB97M-V's.", "its_parts_kJ_per_mol": {"ωB97M-V electronic energy": 77.4, "spin–orbit shift": 0.0, "PBE0-D3(BJ) zero-point energy": -12.2, "heating to 298 K": 2.0}, "PBE0-D3(BJ)_entropy_at_298_K_J_per_mol_K": 194, "ωB97M-V_Gibbs_energy_at_1_bar_kJ_per_mol": {"298 K": 9, "500 K": -32, "700 K": -73}, "D3(BJ)_dispersion's_part_of_PBE0's_value_kJ_per_mol": 20.6}, "barrier": {"path": "One step, in the reactant's spin, in which a hydrogen moves from the alkyl group's second carbon to the ligand's donor atom, whose bond to that group breaks. No other mechanism was searched, and one may be faster.", "search": "It's the lowest found in 48 tries with the learned potential OrbMol-v2, refined in PBE0-D3(BJ). Only the potential's own saddle, which lies close by, was followed downhill to both sides.", "check_against_measurements": "This kind of step is unchecked, as the check had no such case. A check on 9 measured activation energies (of β-hydride elimination from alkyls of B, Al and Ga, and of the decay of SiH4, Si2H6 and GeH4) missed its marks, as only 5 gave a saddle in PBE0. With ωB97M-V added for such saddles, 9 of the same cases give one, and ωB97M-V is off by a mean of 10 kJ/mol (6.3%), and most on Si2H6, whose saddle lies under its products. Its changes between like molecules are 83% off, and too few are clear for a verdict.", "from_the_separate_reactants_to_the_saddle_without_tunnelling": {"enthalpy_at_298_K_kJ_per_mol": {"ωB97M-V": 256.2, "PBE0-D3(BJ)": 249.6, "r²SCAN-D4": 242.0, "ωB97M(2)": 253.9}, "agreement": "The 4 values agree on its sign. They span 14 kJ/mol, or 6% of ωB97M-V's.", "its_parts_kJ_per_mol": {"ωB97M-V electronic energy": 274.5, "spin–orbit shift": 0.0, "PBE0-D3(BJ) zero-point energy": -18.3, "heating to 298 K": 0.1}, "PBE0-D3(BJ)_entropy_at_298_K_J_per_mol_K": 5, "ωB97M-V_Gibbs_energy_at_1_bar_kJ_per_mol": {"298 K": 255, "500 K": 254, "700 K": 253}, "D3(BJ)_dispersion's_part_of_PBE0's_value_kJ_per_mol": -2.5}, "saddle_in_PBE0-D3(BJ)": {"imaginary_wavenumber_cm⁻¹": 1146, "breaking": [{"bond": "C–H", "length_Å": 1.636, "order": 0.3}, {"bond": "O–C", "length_Å": 1.61, "order": 0.68}], "forming": [{"bond": "O–H", "length_Å": 1.089, "order": 0.53}], "moving_hydrogen's_intrinsic_charge_e": 0.34, "centre's_intrinsic_charge_e": 1.35, "atoms_Å": "Ti 0.000 0.000 0.000; C -0.323 0.915 2.180; C 1.031 1.104 1.865; C 1.103 2.021 0.792; C -0.202 2.400 0.452; C -1.091 1.696 1.286; H -0.707 0.281 2.962; H 1.866 0.621 2.348; H 2.005 2.349 0.299; H -0.486 3.052 -0.359; H -2.167 1.765 1.260; C -1.962 -1.169 0.819; C -0.810 -1.912 1.173; C -0.236 -2.406 -0.016; C -0.977 -1.916 -1.094; C -2.050 -1.149 -0.576; H -2.631 -0.673 1.504; H -0.458 -2.107 2.175; H 0.676 -2.976 -0.084; H -0.742 -2.039 -2.139; H -2.780 -0.613 -1.161; C 3.814 -0.273 -1.452; C 3.058 -0.427 -0.146; C 3.505 -1.655 0.628; O 1.692 -0.511 -0.407; H 4.887 -0.189 -1.265; H 3.484 0.618 -1.985; H 3.640 -1.140 -2.092; H 3.257 0.462 0.472; H 2.933 -1.755 1.552; H 3.350 -2.555 0.029; H 4.565 -1.589 0.882; C -0.490 2.670 -3.076; C 0.508 1.674 -2.723; C 1.000 0.729 -3.783; O -0.414 0.772 -1.761; H -0.837 2.659 -4.105; H -1.121 1.537 -2.080; H -0.360 3.668 -2.668; H 1.309 2.003 -2.059; H 1.471 -0.156 -3.353; H 1.732 1.241 -4.413; H 0.168 0.414 -4.414"}}, "rates": {"method": "Transition-state theory for this one path, with no tunnelling or recrossing. It's capped where the step or its reverse would outrun the collisions of hard spheres 5 Å across. It's the forward rate alone, in the high-pressure limit, so a small molecule at a reactor's pressure can be far slower, and a surface far faster. The rates aren't checked against measurements, and an error of 10 kJ/mol changes one 8-fold at 300 °C. The methods share their entropies, whose error can be tenfold too, and isn't in the spread.", "200 °C": {"log10_of_the_rate_per_s": {"ωB97M-V": -15.1, "PBE0-D3(BJ)": -14.3, "r²SCAN-D4": -13.5, "ωB97M(2)": -14.8}, "spread_across_methods_in_powers_of_ten": 1.6, "in_ωB97M-V": {"set_by": "the saddle", "ΔH_kJ_per_mol": 257, "log10_of_the_prefactor_of_exp(−ΔH/RT)_per_s": 13.3}}, "300 °C": {"log10_of_the_rate_per_s": {"ωB97M-V": -10.1, "PBE0-D3(BJ)": -9.5, "r²SCAN-D4": -8.8, "ωB97M(2)": -9.8}, "spread_across_methods_in_powers_of_ten": 1.3, "in_ωB97M-V": {"set_by": "the saddle", "ΔH_kJ_per_mol": 257, "log10_of_the_prefactor_of_exp(−ΔH/RT)_per_s": 13.4}}, "400 °C": {"log10_of_the_rate_per_s": {"ωB97M-V": -6.5, "PBE0-D3(BJ)": -6.0, "r²SCAN-D4": -5.4, "ωB97M(2)": -6.3}, "spread_across_methods_in_powers_of_ten": 1.1, "in_ωB97M-V": {"set_by": "the saddle", "ΔH_kJ_per_mol": 257, "log10_of_the_prefactor_of_exp(−ΔH/RT)_per_s": 13.4}}}, "species": [{"species": "TiCp2(OiPr)2", "name": "bis(cyclopentadienyl)diisopropoxotitanium", "formula": "C16H24O2Ti", "spin": "singlet", "starts_relaxed": {"by the learned potential": 56, "by DFT, until clearly higher": 2}, "in_PBE0-D3(BJ)": {"bonds_to_the_centre": [{"ligand": "Cp", "count": 2, "binds": "by 5 of its 5 possible donor atoms", "distances_Å": {"Ti–C": [2.417, 2.422, 2.425, 2.442, 2.46]}, "sum_of_those_bonds'_orders": 1.16, "ligand's_intrinsic_charge_e": -0.3}, {"ligand": "OiPr", "count": 2, "distances_Å": {"Ti–O": 1.844}, "bond_order": 0.9, "relaxed_force_constant_N_per_m": 232, "ligand's_intrinsic_charge_e": -0.39}], "angles_degrees": {"Cp–Ti–Cp": [129], "Cp–Ti–O": [104, 108], "O–Ti–O": [100]}, "centre's_charge_e": {"intrinsic": 1.37, "Bader": 2.06}, "dipole_moment_D": 0.56, "highest_filled_level_eV": -6.11, "orbital_gap_eV": 5.25, "zero_point_energy_kJ_per_mol": 962.5, "entropy_at_298_K_J_per_mol_K": 603, "strongest_harmonic_infrared_bands_[cm⁻¹,km/mol]": [[822, 295], [1031, 219], [1169, 213], [1194, 168], [1206, 234]], "atoms_Å": "Ti 0.000 0.000 0.000; C 1.209 1.986 0.748; C -0.092 2.414 0.463; C -0.973 1.761 1.339; C -0.198 0.960 2.215; C 1.144 1.088 1.841; H 2.100 2.271 0.212; H -0.378 3.045 -0.361; H -2.046 1.871 1.356; H -0.576 0.348 3.016; H 1.976 0.566 2.287; C -1.945 -1.088 0.952; C -0.814 -1.867 1.302; C -0.306 -2.437 0.124; C -1.072 -1.977 -0.953; C -2.095 -1.145 -0.437; H -2.570 -0.536 1.634; H -0.425 -2.019 2.296; H 0.589 -3.032 0.049; H -0.897 -2.199 -1.993; H -2.839 -0.618 -1.015; C 3.360 0.312 -1.704; C 3.027 -0.362 -0.384; C 3.853 -1.619 -0.172; O 1.677 -0.694 -0.331; H 4.406 0.628 -1.725; H 2.724 1.184 -1.860; H 3.191 -0.379 -2.532; H 3.268 0.342 0.428; H 3.602 -2.083 0.783; H 3.648 -2.338 -0.968; H 4.921 -1.392 -0.177; C 0.331 -0.085 -3.765; C -0.792 0.498 -2.926; C -1.348 1.771 -3.540; O -0.347 0.775 -1.637; H 1.134 0.645 -3.878; H 0.748 -0.971 -3.284; H -0.030 -0.360 -4.759; H -1.607 -0.241 -2.885; H -2.155 2.171 -2.924; H -1.737 1.585 -4.543; H -0.562 2.527 -3.608"}}, {"species": "TiCp2(OH)(OiPr)", "name": "bis(cyclopentadienyl)(hydroxo)(isopropoxo)titanium", "formula": "C13H18O2Ti", "spin": "singlet", "starts_relaxed": {"by the learned potential": 40, "by DFT, until clearly higher": 2}, "in_PBE0-D3(BJ)": {"bonds_to_the_centre": [{"ligand": "Cp", "count": 1, "binds": "by 5 of its 5 possible donor atoms", "distances_Å": {"Ti–C": [2.416, 2.417, 2.418, 2.434, 2.441]}, "sum_of_those_bonds'_orders": 1.17, "ligand's_intrinsic_charge_e": -0.3}, {"ligand": "Cp", "count": 1, "binds": "by 5 of its 5 possible donor atoms", "distances_Å": {"Ti–C": [2.395, 2.414, 2.415, 2.416, 2.419]}, "sum_of_those_bonds'_orders": 1.2, "ligand's_intrinsic_charge_e": -0.27}, {"ligand": "OH", "count": 1, "distances_Å": {"Ti–O": 1.882}, "bond_order": 0.88, "relaxed_force_constant_N_per_m": 249, "ligand's_intrinsic_charge_e": -0.43}, {"ligand": "OiPr", "count": 1, "distances_Å": {"Ti–O": 1.851}, "bond_order": 0.9, "relaxed_force_constant_N_per_m": 243, "ligand's_intrinsic_charge_e": -0.39}], "angles_degrees": {"Cp–Ti–Cp": [130], "Cp–Ti–O": [102, 103, 109, 110], "O–Ti–O": [98]}, "centre's_charge_e": {"intrinsic": 1.38, "Bader": 2.05}, "dipole_moment_D": 0.98, "highest_filled_level_eV": -6.24, "orbital_gap_eV": 5.22, "zero_point_energy_kJ_per_mol": 741.0, "entropy_at_298_K_J_per_mol_K": 533, "strongest_harmonic_infrared_bands_[cm⁻¹,km/mol]": [[610, 108], [825, 276], [1024, 145], [1164, 160], [1194, 112]], "atoms_Å": "Ti 0.000 0.000 0.000; C 0.369 -0.668 -2.311; C -0.981 -0.275 -2.193; C -1.625 -1.184 -1.341; C -0.671 -2.134 -0.912; C 0.553 -1.819 -1.531; H 1.133 -0.135 -2.853; H -1.420 0.606 -2.633; H -2.664 -1.159 -1.055; H -0.845 -2.959 -0.240; H 1.478 -2.354 -1.387; C -2.040 0.463 1.167; C -1.562 -0.769 1.674; C -0.351 -0.525 2.332; C -0.081 0.859 2.255; C -1.134 1.466 1.554; H -2.946 0.616 0.603; H -2.038 -1.729 1.555; H 0.300 -1.267 2.764; H 0.810 1.344 2.618; H -1.208 2.510 1.295; O 1.725 -0.444 0.607; H 2.344 -0.662 -0.089; C 0.347 3.999 -0.971; C 1.029 2.805 -0.328; C 2.509 2.744 -0.665; O 0.404 1.635 -0.767; H 0.798 4.936 -0.637; H -0.715 4.017 -0.718; H 0.435 3.937 -2.058; H 0.941 2.901 0.765; H 3.024 3.643 -0.319; H 2.965 1.877 -0.187; H 2.643 2.662 -1.746"}}, {"species": "propene", "name": "propene", "formula": "C3H6", "smiles": "C=CC", "spin": "singlet"}], "run_times": ["search over shapes, conformers and spins, with the learned potential OrbMol-v2, 3 runs (9 to 43 atoms): 18 to 938 s each on 4 vCPUs (AMD EPYC).", "PBE0-D3(BJ) relaxations and vibrations, in the DFT code, 2 runs (34 to 43 atoms): 761 to 997 s each on 16 vCPUs (AMD EPYC).", "single points in four functionals, with PBE0's charges and bond orders, in the DFT code, 3 runs (34 to 43 atoms): 382 to 588 s each on 16 vCPUs (AMD EPYC).", "PBE0-D3(BJ) relaxations and vibrations, in the DFT code (9 atoms): 12 s on 4 vCPUs (AMD EPYC).", "single points in four functionals, with PBE0's charges and bond orders, in the DFT code (9 atoms): 27 s on 4 vCPUs (AMD EPYC).", "search for the saddle point, with the learned potential OrbMol-v2 (43 atoms): 2,153 s on 4 vCPUs (AMD EPYC).", "PBE0-D3(BJ) saddle search and vibrations, in the DFT code (43 atoms): 584 s on 16 vCPUs (AMD EPYC)."]}